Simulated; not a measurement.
{"formula": "Mn2Rh3Ir2", "space_group": "C2/m", "property": "relaxed structure and formation energy", "method": {"name": "r²SCAN", "program": "dft", "known_error": "On magnetic metals in our tests, it missed measured formation enthalpies by 0.08 eV per atom and volumes by 2% on average. Its competing phases and elements may have used any of our builds. Put on one zero, their energies agreed within 0.13 meV per atom in nine of ten, but about one magnetic run in fifty ended in another state."}, "notes": ["A learned potential took the relaxation's first steps, and DFT finished it. No distortion of lower symmetry was looked for, except any that an order of spins or orbitals brings, so the crystal may be unstable against one.", "The values with spin–orbit coupling rest on a further run, with no atom moved and the spins started along c. All the others leave it out.", "The hull is built from a list of measured and predicted phases of these elements, in the same method. Most of those were relaxed by a learned potential and then loosely by DFT, which in a few left the potential's cell as it was.", "In our tests the cohesive energies of 22 transition metals missed by 0.4 eV per atom on average, and a compound carries its elements' errors in proportion.", "The states at the Fermi level are averaged over about 0.1 eV.", "A label such as Rh1 counts that element's sites, in the structure's order.", "The formation energy is relative to antiferromagnetic δ-Mn (lower in r²SCAN than its usual form), fcc Rh and fcc Ir.", "Our list of phases has no other structure of this formula, so none was compared.", "r²SCAN can give a metal moments that are too large, or that the real one lacks, and can choose the wrong order."], "structure": {"cell": {"a": 8.542, "b": 3.77, "c": 6.061, "beta": 98.11}, "sites": [["Mn", "4i", 0.4303, 0, 0.2814], ["Rh", "2a", 0, 0, 0], ["Rh", "4i", 0.2858, 0, 0.8556], ["Ir", "4i", 0.1392, 0, 0.4302]], "relaxed_in": "r²SCAN", "before_relaxation": {"source": "a calculated one from the Alexandria database", "space_group": "C2/m", "cell": {"a": 8.571, "b": 3.775, "c": 6.046, "beta": 97.91}, "sites": [["Mn", "4i", 0.4273, 0, 0.2852], ["Rh", "2a", 0, 0, 0], ["Rh", "4i", 0.286, 0, 0.8552], ["Ir", "4i", 0.1415, 0, 0.4347]]}}, "values": {"formation_energy_eV_per_atom": -0.237, "energy_above_hull_meV_per_atom": 40, "cohesive_energy_eV_per_atom": 5.53, "band_gap_eV": 0.0, "states_at_fermi_level_per_eV_per_atom": 0.84, "unenhanced_sommerfeld_coefficient_mJ_per_K2_per_mol_of_atoms": 1.98, "density_g_per_cm3": 13.8, "volume_Å3_per_atom": 13.8, "magnetic_order": "antiferromagnetic", "kind_of_order_is_decided_in_this_method": true, "net_moment_μB_per_formula_unit": 0.0, "formation_energy_with_spin_orbit_eV_per_atom": -0.241, "band_gap_with_spin_orbit_eV": 0.0, "states_at_fermi_level_with_spin_orbit_per_eV_per_atom": 0.85, "dimensions_of_bonding": 3, "is_polar": false, "nearest_neighbours_Å": {"Ir–Ir": 2.63, "Mn–Ir": 2.66, "Mn–Rh": 2.67}, "neighbours": {"Mn": "5 Ir (2 at 2.66, 2 at 2.69 and 1 at 2.76 Å), 6 Rh (3 at 2.67, 2 at 2.69 and 1 at 2.70 Å) and 1 Mn at 2.75 Å [cuboctahedron]", "Rh1": "4 Mn at 2.67 Å, 6 Rh (4 at 2.69 and 2 at 2.71 Å) and 2 Ir at 2.71 Å [cuboctahedron]", "Rh2": "4 Mn (1 at 2.67, 2 at 2.69 and 1 at 2.70 Å), 5 Rh (2 at 2.69, 2 at 2.70 and 1 at 2.71 Å) and 3 Ir at 2.70 Å [cuboctahedron]", "Ir": "3 Ir (1 at 2.63 and 2 at 2.72 Å), 5 Mn (2 at 2.66, 2 at 2.69 and 1 at 2.76 Å) and 4 Rh (3 at 2.70 and 1 at 2.71 Å) [cuboctahedron]"}, "lowest_mixture_of_other_formulas": [{"formula": "MnIr", "space_group": "P4/mmm", "share_of_atoms": 0.476, "formation_energy_eV_per_atom": -0.471, "structure_is_by_analogy": true}, {"formula": "MnRh7", "space_group": "Fm-3m", "share_of_atoms": 0.381, "formation_energy_eV_per_atom": -0.129, "structure_is_by_analogy": true}, {"formula": "Rh2Ir", "space_group": "Immm", "share_of_atoms": 0.143, "formation_energy_eV_per_atom": -0.025, "structure_is_from": "Alexandria"}], "energy_above_that_mixture_meV_per_atom": 40}, "run_times": {"relaxation_and_ground_state": ["The learned potential PET-OMat, first guess at the structure, which DFT may not use (7 atoms): 9 s on 4 vCPUs (AMD EPYC).", "r²SCAN single point (7 atoms, 96 k-points, spin-polarised): 37 s on 4 vCPUs (Intel Xeon).", "r²SCAN single point (7 atoms, 576 k-points, spin-polarised, light settings): 19 s on 16 vCPUs (AMD EPYC).", "r²SCAN relaxation, 4 runs (spin-polarised): from 17 s (14 atoms, 200 k-points, 5 steps) to 76 s (14 atoms, 216 k-points, 7 steps) on 16 vCPUs, summing to 2.6 min.", "r²SCAN single point, 15 runs (spin-polarised): from 6 s (7 atoms, 484 k-points, light settings) to 60 s (14 atoms, 288 k-points, light settings) on 16 vCPUs, summing to 4.8 min.", "r²SCAN single point with band energies (14 atoms, 450 k-points, bands at 315 k-points, spin-polarised): 1.7 min on 16 vCPUs (Intel Xeon).", "r²SCAN single point with density of states (14 atoms, 108 k-points, 864-point k-mesh for the density of states, spin-polarised): 26 s on 16 vCPUs (AMD EPYC).", "r²SCAN+SOC single point with density of states (14 atoms, 108 k-points, 864-point k-mesh for the density of states): 2.6 min on 16 vCPUs (Intel Xeon).", "Together these used 3.4 vCPU-hours."]}}